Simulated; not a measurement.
{"formula": "Cs4RbH5", "space_group": "R-3m", "property": "orbital make-up of the electronic states", "method": {"name": "r²SCAN+rVV10, with Löwdin's projections of the states", "program": "our DFT code", "known_error": "In our tests on 61 crystals, our DFT code and VASP agreed within 0.05 eV on a centre and 1 point on a share nine times in ten, but another choice of orbitals often changes a share by 10 to 60% of itself, and typically moves a centre by 0.1 eV, or by 0.3 for an early metal's d and 0.7 for a metal's p."}, "notes": ["Our DFT code projects the states on free atoms' orbitals, made orthogonal by Löwdin's method, and our own script averages over energy, so counts and shares are approximate.", "A shell's centre is the mean energy of the middle 80% of its filled states, over all its element's atoms, and its marks are the means around their 10% and 90% points. Its count includes its share of the bonds, so a formally empty shell has one too.", "Energies are from the valence-band top, and states are counted down to −12 eV, or −17 for Cs 5p and Rb 4p. A shell may have gaps between its marks, so its centre is a mean and needn't be a level. Weight in a distant band can pull a mark far out, and the centre too.", "The shares of the highest filled and the lowest empty state are means over any states that are degenerate with them. Those within 0.3 eV can differ, since a flatter band nearby can outweigh that state.", "The empty d shell of Cs isn't projected on, so the other atoms' shares take in part of that weight.", "These states are calculated without spin–orbit coupling, which would split Cs 5p and Rb 4p.", "The remaining notes are on the crystal's structure and ground state.", "The gap in r²SCAN+rVV10 is typically 20 to 30% too narrow, by our tests."], "caution": "Some of these results are doubtful; see the notes after them.", "structure": {"cell": {"a": 4.389, "c": 54.07}, "sites": [["Cs", "6c", 0, 0, 0.2006], ["Cs", "6c", 0, 0, 0.3981], ["Rb", "3a", 0, 0, 0], ["H", "3b", 0, 0, 0.5], ["H", "6c", 0, 0, 0.0987], ["H", "6c", 0, 0, 0.303]], "relaxed_in": "r²SCAN+rVV10", "starting_structure": "a calculated one from the Alexandria database"}, "values": {"filled_shells": {"Cs 5p": {"electrons_per_atom": 6.0, "centre_eV": -8.44, "lower_mark_eV": -8.8, "upper_mark_eV": -8.2}, "Rb 4p": {"electrons_per_atom": 6.0, "centre_eV": -10.75, "lower_mark_eV": -10.8, "upper_mark_eV": -10.6}, "H 1s": {"electrons_per_atom": 1.6, "centre_eV": -0.68, "lower_mark_eV": -1.3, "upper_mark_eV": -0.3}}, "shares_within_0.3_eV_of_the_valence_band_top_percent": {"H 1s": 88, "the rest": 12}, "shares_within_0.3_eV_of_the_conduction_band_bottom_percent": {"H 1s": 3, "the rest": 97}, "shares_of_the_highest_filled_state_percent": {"H 1s": 93, "the rest": 7}, "shares_of_the_lowest_empty_state_percent": {"the rest": 100}}, "ground_state": {"method": "r²SCAN+rVV10", "program": "our DFT code", "energy_above_hull_meV_per_atom": 8, "magnetic_order": "none"}, "notes_on_the_results": {"notes": ["The highest energy at which Cs 5p holds most of the states is −8.06 eV, and the next band begins 6.25 eV above that. The highest energy at which Rb 4p holds most of the states is −10.56 eV, and the next band begins 1.50 eV above that.", "The rest of the states lies in shells that aren't named, such as most elements' outer s, or in no orbital, as between the atoms. At the conduction-band bottom it is so large that the named shells are a poor description. Most metals' empty p shells aren't projected on, so their neighbours' counts and shares take in part of that weight."]}, "run_times": {"this_property": ["Our DFT code, r²SCAN+rVV10 single point with density of states (10 atoms, 7×7×7 k-mesh, 15×15×15 k-mesh for the density of states): 23 s on 16 vCPUs (AMD EPYC)."]}}